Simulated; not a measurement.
{"formula": "ZrAgAl", "space_group": "Imma", "property": "relaxed structure and formation energy", "method": {"name": "r²SCAN", "program": "dft", "known_error": "On alloys and other crystals with few anions or none in our tests, it missed measured formation enthalpies by 0.05 eV per atom and volumes by 1.5% on average. Its competing phases and elements may have used any of our builds. Put on one zero, their energies agreed within 0.13 meV per atom in nine of ten, but about one magnetic run in fifty ended in another state."}, "notes": ["A learned potential took the relaxation's first steps, and DFT finished it. No distortion of lower symmetry was looked for, except any that an order of spins or orbitals brings, so the crystal may be unstable against one.", "The hull is built from a list of measured and predicted phases of these elements, in the same method. Most of those were relaxed by a learned potential and then loosely by DFT, which in a few left the potential's cell as it was.", "In our tests the cohesive energies of 22 transition metals missed by 0.4 eV per atom on average, and a compound carries its elements' errors in proportion.", "The states at the Fermi level are averaged over about 0.1 eV.", "The formation energy is relative to ω-Zr (lower in r²SCAN than its usual form), fcc Ag and fcc Al.", "Our list of phases has no other structure of this formula, so none was compared.", "r²SCAN can give a metal moments that are too large, or that the real one lacks, and can choose the wrong order."], "values": {"formation_energy_eV_per_atom": -0.339, "energy_above_hull_meV_per_atom": 30, "cohesive_energy_eV_per_atom": 4.39, "band_gap_eV": 0.0, "states_at_fermi_level_per_eV_per_atom": 0.52, "unenhanced_sommerfeld_coefficient_mJ_per_K2_per_mol_of_atoms": 1.22, "density_g_per_cm3": 6.85, "volume_Å3_per_atom": 18.28, "magnetic_order": "ferromagnetic", "kind_of_order_is_decided_in_this_method": true, "net_moment_μB_per_formula_unit": 1.12, "dimensions_of_bonding": 3, "is_polar": false, "nearest_neighbours_Å": {"Ag–Al": 2.68, "Zr–Al": 3.08}, "neighbours": {"Zr": "6 Al (2 at 3.08 and 4 at 3.18 Å), 6 Ag (2 at 3.15 and 4 at 3.16 Å) and 4 Zr (2 at 3.25 and 2 at 3.33 Å)", "Ag": "4 Al at 2.68 Å, 2 Ag at 2.71 Å and 6 Zr (2 at 3.15 and 4 at 3.16 Å) [icosahedron]", "Al": "4 Ag at 2.68 Å, 2 Al at 2.71 Å and 6 Zr (2 at 3.08 and 4 at 3.18 Å) [icosahedron]"}, "lowest_mixture_of_other_formulas": [{"formula": "Zr4Al3", "space_group": "P6/mmm", "share_of_atoms": 0.389, "formation_energy_eV_per_atom": -0.512, "structure_is_from": "the Materials Project"}, {"formula": "Zr2AgAl3", "space_group": "P6_3/mmc", "share_of_atoms": 0.333, "formation_energy_eV_per_atom": -0.51, "structure_is_from": "our own calculations"}, {"formula": "Ag", "share_of_atoms": 0.278}], "energy_above_that_mixture_meV_per_atom": 30}, "structure": {"cell": {"a": 5.412, "b": 5.415, "c": 7.485}, "sites": [["Zr", "4e", 0, 0.25, 0.6299], ["Ag", "4c", 0.25, 0.25, 0.25], ["Al", "4a", 0, 0, 0]], "relaxed_in": "r²SCAN", "before_relaxation": {"source": "a calculated one from the Alexandria database", "space_group": "Imma", "cell": {"a": 5.426, "b": 5.444, "c": 7.524}, "sites": [["Zr", "4e", 0, 0.25, 0.6308], ["Ag", "4c", 0.25, 0.25, 0.25], ["Al", "4a", 0, 0, 0]]}}, "notes_on_the_results": {"notes": ["The relaxed crystal is itself among the listed phases, one built by analogy with a form of ZrCuAl."]}, "run_times": {"relaxation_and_ground_state": ["The learned potential PET-MAD, first guess at the structure, which DFT may not use (6 atoms): 13 s on 4 vCPUs (AMD EPYC).", "r²SCAN single point, 5 runs (6 atoms): from 3 s (432 k-points, light settings) to 10 s (9×9×9 k-mesh, spin-polarised) on 4 vCPUs, summing to 35 s.", "r²SCAN single point, 11 runs (spin-polarised): from 12 s (12 atoms, 256 k-points, light settings) to 46 s (24 atoms, 108 k-points, light settings) on 16 vCPUs, summing to 4.4 min.", "r²SCAN relaxation, 4 runs (spin-polarised, 5 steps): from 7 s (6 atoms, 7×7×7 k-mesh) to 42 s (12 atoms, 196 k-points) on 16 vCPUs, summing to 2.2 min.", "r²SCAN single point (6 atoms, 432 k-points, spin-polarised, light settings): 32 s on 4 vCPUs (AMD EPYC).", "r²SCAN single point (12 atoms, 216 k-points, spin-polarised, light settings): 19 s on 16 vCPUs (Intel Xeon).", "r²SCAN single point with band energies (6 atoms, 10×10×10 k-mesh, bands at 280 k-points, spin-polarised): 13 s on 16 vCPUs (Intel Xeon).", "Together these used 2.0 vCPU-hours."]}}